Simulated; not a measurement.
{"molecule": "MoCpF2", "what": "The cross section and rate for the ionisation of (cyclopentadienyl)difluoromolybdenum by electrons, with its polarisability, in the gas", "formula": "C5H5F2Mo", "ligands": {"Cp": "cyclopentadienyl"}, "about": "Each species is calculated as one molecule in vacuum, in its lowest form found. Molecules are chosen to fill series, and some have never been made.", "series": ["The ions of MCpF2, in the gas", "The ions of MoF2X, in the gas", "The ions of MoCpX2, in the gas", "The ions of MoCpₙF2, in the gas", "The ions of MoCp₃₋ₙFₙ, in the gas", "The ions of MoCpFₙ, in the gas"], "method": {"structure": "The lowest form found of the neutral, a quartet, from starts that the learned potential OrbMol-v2 proposed. It was relaxed in ωB97X-D3(BJ), in PySCF.", "cross_section": "The binary-encounter-Bethe (BEB) model of Kim and Rudd (Phys. Rev. A 50, 3954), a formula with no fitted constant, on the binding and kinetic energies of Hartree–Fock orbitals from PySCF 2.15.1. Those are in def2-TZVP. The level with the largest share (93%) of the orbital that ωB97X-D3(BJ)'s ion lacks is moved to ωB97M-V's vertical ionisation energy, as is any that lies above that, and the others keep Hartree–Fock's energies, which are often too deep. The rates depend strongly on those levels, so they're rougher than the peak. It's the total over all the ions that a collision gives, but leaves out excitation followed by autoionisation. Orbitals of like energies are listed together. Atoms beyond Ne have that basis uncontracted, and SBKJC core potentials, after Huo and Kim (Chem. Phys. Lett. 319, 576). Ionisation from those cores is left out.", "on_G₀W₀'s_levels": "The same sum, on ωB97X-D3(BJ)'s orbitals in that basis, with their binding energies from PySCF's G₀W₀ (density-fitted, by analytic continuation), and with no level moved. Each estimates a band of the photoelectron spectrum, without spin–orbit coupling, though beyond about 20 eV a real band often breaks up into satellites. Levels that DFT puts deeper than 40 eV only keep DFT's energies, and are marked so. A level's make-up is Löwdin's, in the free atoms' orbitals. Each spin has levels of its own, which only roughly stand for the ion's multiplets.", "dipole_and_polarisability": "ωB97M-V without its VV10 term, in PySCF, with all electrons in x2c-TZVPPall and diffuse functions. The polarisability is the electronic part alone, from the dipole in small static fields."}, "checks_against_measurements": ["On 1 measured peak cross section of a transition metal's compound, BEB on Hartree–Fock's levels is off by 0.30 Å² (2.0%), but that is too few to judge. BEB on G₀W₀'s levels is off by 9.7%.", "The rates, and the cross sections away from the peak, aren't checked.", "On 23 measured first photoelectron bands of transition metals' compounds (mostly closed shells), G₀W₀ is off by a mean of 0.25 eV (2.6%) and at most 0.7 eV, which passes the limit of 5% that was set beforehand. Their deeper levels aren't checked.", "On 16 measured polarisabilities (of hydrides, halides, three metallocenes and OsO4), ωB97M-V is off by a mean of 0.31 Å³ (3.6%), which passes the limit of 6% that was set beforehand, as do its trends. It had no case like this one, so this counts as unchecked."], "doubts": ["Some of these results are doubtful; see the notes after them."], "vertical_ionisation_energy_eV": {"ωB97M-V": 7.75, "PBE0-D3(BJ)": 7.72, "r²SCAN-D4": 7.54, "B2GP-PLYP-D3(BJ)": 7.63, "CCSD(T)": 7.73}, "Hartree–Fock_orbitals_[binding_eV,kinetic_eV,electrons]": [[10.4, 32.9, 1], [10.4, 69.3, 1, "moved to the ionisation energy"], [10.8, 33.0, 2], [11.0, 33.7, 1], [11.1, 65.9, 1], [11.4, 55.6, 1], [14.4, 83.5, 1], [15.1, 79.8, 3], [15.2, 62.2, 1], [15.3, 48.3, 1], [15.6, 38.1, 2], [15.6, 50.4, 1], [15.6, 66.0, 2], [15.7, 44.2, 1], [16.0, 65.8, 3], [16.3, 35.6, 2], [16.6, 43.8, 1], [16.6, 50.7, 2], [16.6, 65.1, 1], [17.0, 63.0, 1], [20.6, 26.5, 2], [21.5, 36.0, 4], [27.6, 41.4, 4], [33.2, 39.0, 2], [39.6, 105.7, 4], [48.5, 51.4, 2], [49.9, 50.1, 1], [54.4, 49.9, 3], [80.9, 33.2, 1], [85.1, 32.6, 1], [307.1, 435.9, 10], [712.7, 1013.4, 4]], "BEB_cross_section_Å²": {"8 eV": 0.0163, "10 eV": 0.159, "12 eV": 0.623, "15 eV": 1.66, "20 eV": 4.45, "30 eV": 9.32, "50 eV": 13.9, "70 eV": 15.4, "100 eV": 15.7, "200 eV": 13.2, "500 eV": 8.15, "1000 eV": 5.05}, "its_peak": {"eV": 88, "Å²": 15.7}, "BEB_rate_coefficient_for_Maxwellian_electrons_m³_per_s": {"kT = 2 eV": {"value": 3.5e-16, "with_the_methods'_highest_and_lowest_ionisation_energies": [3.5e-16, 3.8e-16]}, "kT = 3 eV": {"value": 2.6e-15, "with_the_methods'_highest_and_lowest_ionisation_energies": [2.6e-15, 2.7e-15]}, "kT = 5 eV": {"value": 1.7e-14, "with_the_methods'_highest_and_lowest_ionisation_energies": [1.7e-14, 1.7e-14]}, "kT = 10 eV": {"value": 9.4e-14, "with_the_methods'_highest_and_lowest_ionisation_energies": [9.4e-14, 9.4e-14]}}, "on_G₀W₀'s_levels": {"G₀W₀_levels_[binding_eV,kinetic_eV,electrons,make-up]": [[7.8, 69.7, 1, "68% Mo 4d, 22% F 2p"], [8.6, 64.8, 1, "74% Mo 4d"], [9.1, 51.3, 1, "75% Mo 4d"], [10.1, 38.8, 1, "82% C 2p"], [10.4, 39.7, 1, "80% C 2p"], [10.5, 35.7, 1, "80% C 2p"], [10.8, 37.5, 1, "74% C 2p"], [12.3, 84.1, 1, "97% F 2p"], [12.9, 82.7, 2, "94% F 2p"], [13.2, 76.1, 2, "85% F 2p"], [13.5, 74.1, 4, "79% F 2p"], [14.0, 74.2, 1, "69% F 2p"], [14.2, 65.9, 2, "59% F 2p, 20% C 2p"], [14.3, 37.5, 2, "77% C 2p"], [14.3, 41.9, 2, "66% C 2p"], [14.8, 35.1, 3, "73% C 2p"], [15.0, 37.1, 2, "64% C 2p, 25% H 1s"], [15.2, 41.9, 1, "55% C 2p, 22% H 1s"], [18.7, 26.7, 2, "55% C 2p, 29% H 1s"], [19.1, 36.8, 4, "48% C 2p, 26% C 2s"], [23.7, 42.3, 4, "55% C 2s, 29% C 2p"], [28.1, 39.8, 2, "62% C 2s, 24% C 2p"], [33.8, 107.3, 4, "92% F 2s"], [44.7, 50.7, 2, "98% Mo 4p", "DFT's"], [45.6, 49.7, 1, "95% Mo 4p", "DFT's"], [47.2, 50.1, 3, "97% Mo 4p", "DFT's"], [72.3, 33.2, 1, "97% Mo 4s", "DFT's"], [74.2, 33.1, 1, "97% Mo 4s", "DFT's"], [281.0, 435.4, 10, "99% C 1s", "DFT's"], [671.7, 1012.9, 4, "100% F 1s", "DFT's"]], "BEB_cross_section_Å²": {"8 eV": 0.0128, "10 eV": 0.294, "12 eV": 1.01, "15 eV": 2.59, "20 eV": 6.38, "30 eV": 12.1, "50 eV": 17.2, "70 eV": 18.6, "100 eV": 18.6, "200 eV": 15.4, "500 eV": 9.4, "1000 eV": 5.79}, "its_peak": {"eV": 83, "Å²": 18.8}, "BEB_rate_coefficient_for_Maxwellian_electrons_m³_per_s": {"kT = 2 eV": 5.5e-16, "kT = 3 eV": 3.9e-15, "kT = 5 eV": 2.4e-14, "kT = 10 eV": 1.2e-13}, "agreement": "Its first level, at 7.80 eV, is 1% above ωB97M-V's vertical ionisation energy. Its peak is 20% above that on Hartree–Fock's levels, and its rate at kT = 3 eV is 51% above theirs."}, "in_ωB97M-V": {"dipole_moment_D": 5.81, "mean_polarisability_Å³": 12.8}, "atoms_in_ωB97X-D3(BJ)_Å": "Mo 0.000 0.000 0.000; C 0.063 -1.829 1.472; C -0.252 -0.651 2.235; C -1.515 -0.172 1.811; C -1.955 -1.014 0.744; C -1.000 -2.067 0.570; H 0.967 -2.431 1.573; H 0.371 -0.214 3.017; H -2.031 0.711 2.188; H -2.888 -0.904 0.189; H -1.060 -2.873 -0.160; F 0.259 1.880 -0.253; F 1.005 -0.324 -1.596", "notes_on_the_results": {"doubts": ["The methods disagree on the spin of MoCpF2: the doublet is lower in ωB97M-V, by up to 0.04 eV. The relaxed MoCpF2 is taken as the quartet in every method."]}, "run_times": ["ωB97X-D3(BJ) relaxations of a neutral species, with its vibrations, and its single points in four functionals and with spin–orbit coupling, and its ions at that structure, its Hartree–Fock orbitals and its dipole in small fields, in PySCF (13 atoms): 1,428 s on 8 vCPUs (Intel Xeon).", "ωB97X-D3(BJ) single points of a neutral and its cation, with the neutral's Hartree–Fock orbitals and G0W0 levels, in PySCF (13 atoms): 185 s on 8 vCPUs (AMD EPYC)."]}